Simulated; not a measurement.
{"formula": "KPtF6", "space_group": "R-3m", "property": "band gap", "method": {"name": "HSE06, without phonons or spin–orbit coupling", "program": "dft", "known_error": "In our one test on a magnet of a 4d or 5d metal HSE06's gap was about 2 eV wider than the measured one, and in 44 magnetic insulators of 3d metals it missed by 0.7 eV on average."}, "notes": ["The least direct gap is taken within one spin.", "HSE06's band edges were sought on its k-mesh, at points where the ground state's bands lie at or near their edges, and where its own levels pointed to a narrower gap. So a place that symmetry doesn't fix is usually taken from those bands, and is only rough.", "HSE06 with spin–orbit coupling isn't set up here for magnets.", "Spin–orbit coupling, which is left out, may change this gap.", "Coordinates of k are in the reciprocal axes of the conventional cell.", "The remaining notes are on the crystal's structure and ground state.", "The ground state's two gaps alone don't show whether spin–orbit coupling has inverted the bands.", "Without a U, r²SCAN can turn an insulating oxide or halide with moments into a metal.", "The magnetic orders were compared without spin–orbit coupling, which is strong on Pt, and can change which is lowest.", "r²SCAN can give a metal moments that are too large, or that the real one lacks, and can choose the wrong order."], "caution": "Some of these results are doubtful; see the notes after them.", "structure": {"cell": {"a": 7.511, "c": 7.281}, "sites": [["K", "3a", 0, 0, 0], ["Pt", "3b", 0, 0, 0.5], ["F", "18h", 0.1175, 0.8825, 0.6544]], "relaxed_in": "r²SCAN", "starting_structure": "a calculated one, made by putting other elements into a structure from the Materials Project or the Crystallography Open Database and relaxing it with the learned potential PET-OMat"}, "values": {"band_gap_eV": 1.33, "gap_type": "indirect, but nearly direct", "valence_top_at": "near k = (0.25, 0.5, 0.5)", "conduction_bottom_at": "zone-boundary point k = (0.5, 0, 0.5)", "least_direct_gap_eV": 1.35, "least_direct_gap_at": "zone-boundary point k = (0.5, 0, 0.5)", "band_gap_with_spin_orbit_eV": null, "sizes_of_the_largest_moments_within_atomic_spheres_μB": {"Pt": 0.45}}, "ground_state": {"method": "r²SCAN", "program": "dft", "energy_above_hull_meV_per_atom": 0, "band_gap_eV": 0.0, "band_gap_with_spin_orbit_eV": 0.25, "magnetic_order": "ferromagnetic"}, "notes_on_the_results": {"notes": ["Both edges belong to the minority spin.", "HSE06's state is the lower of two that were found with the d or f orbitals filled differently, by 35 meV per atom.", "The structure was relaxed as a metal's, since r²SCAN leaves it no gap.", "The remaining notes are on the crystal's structure and ground state.", "The Pt ions lie on a symmetry axis and, by a rough count from the net moment, may have their d level partly filled. Uniform strains that split it led to no clearly lower state, but no run started from a Jahn–Teller distortion that alternates from ion to ion. So r²SCAN could have missed a gap that needs such a distortion, or an order of the orbitals or charges."]}, "run_times": {"this_property": ["HSE06 single point with band energies (8 atoms, 128 k-points, bands at 3 k-points, spin-polarised): 38 s on 16 vCPUs (AMD EPYC).", "PBEsol+U single point, 3 runs (8 atoms, 3×3×3 k-mesh, spin-polarised): 5 to 11 s each on 4 vCPUs (Intel Xeon), summing to 26 s.", "PBEsol+U search for the lowest filling of the orbitals (8 atoms, 3×3×3 k-mesh, spin-polarised, light settings): 71 s on 4 vCPUs (Intel Xeon).", "PBEsol+U single point, 3 runs (8 atoms, 3×3×3 k-mesh, spin-polarised): 7 to 10 s each on 4 vCPUs (Intel Xeon), summing to 25 s.", "HSE06 single point with band energies, 2 runs (8 atoms, 128 k-points, spin-polarised): 81 s (bands at 3 k-points) and 87 s (bands at 7 k-points) on 16 vCPUs (Intel Xeon).", "Together these used 63 vCPU-minutes."]}}